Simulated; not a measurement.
{"formula": "CuSbS2", "space_group": "Pnma", "property": "permittivity and refractive index", "units": {}, "notes": ["The starting structure is a measured one from the Crystallography Open Database, with 16 atoms in the primitive cell.", "A method without structure_from relaxed the crystal itself. Its time sums all of its runs on this crystal, with any search of magnetic orders. A method with structure_from starts from that ground state, whose runs its time leaves out, and so does one with relaxed_again_from, which then relaxes the crystal by its own method. Runs on elements and free atoms, which many crystals share, are mostly left out too. Machines differ, so like runs' times can differ severalfold. K-points are counted before symmetry."], "caution": "Some of these results are doubtful; see the notes after them.", "calculated": {"the local density approximation": [{"method": "LDA", "program": "our DFT code", "structure_from": "LDA", "calculation": "the dielectric response", "qualified_as": {"refractive index": "of the electrons alone, at long wavelengths", "birefringence": "of the electrons alone, at long wavelengths; in size"}, "caution": "Some of these results are doubtful; see the notes after them.", "values": {"static permittivity": 29.0, "electronic permittivity": 15.7, "refractive index": 3.96, "birefringence": 0.205}, "details": {"static permittivity": "a mean over directions, with 18.5 along a, 48.4 along b and 20.1 along c of the calculated Pnma cell", "electronic permittivity": "a mean over directions, with 15 along a, 16.7 along b and 15.5 along c of the calculated Pnma cell", "refractive index": "a mean over directions, with 3.88 along a, 4.08 along b and 3.93 along c of the calculated Pnma cell"}, "vCPU_hours": 1.1, "longest_run": "Our DFT code, LDA DFPT Γ-point phonons, permittivity and Born charges with their ground state (16 atoms, 80 k-points, 1,296-point k-mesh for the field's response in a reduced basis): 4.0 min on 16 vCPUs (AMD EPYC)", "notes_on_the_results": {"notes": ["In LDA, whose gaps are usually too narrow, the least direct gap is only 0.92 eV, so the index and the figures that follow from it may be too large."]}}], "GGAs": [{"method": "BLYP", "program": "our DFT code", "structure_from": "BLYP", "calculation": "the dielectric response", "qualified_as": {"refractive index": "of the electrons alone, at long wavelengths", "birefringence": "of the electrons alone, at long wavelengths; in size"}, "caution": "Some of these results are doubtful; see the notes after them.", "values": {"static permittivity": 19.1, "electronic permittivity": 12.4, "refractive index": 3.52, "birefringence": 0.272}, "details": {"static permittivity": "a mean over directions, with 14.1 along a, 26.4 along b and 16.7 along c of the calculated Pnma cell", "electronic permittivity": "a mean over directions, with 11.6 along a, 13.5 along b and 12.1 along c of the calculated Pnma cell", "refractive index": "a mean over directions, with 3.41 along a, 3.68 along b and 3.47 along c of the calculated Pnma cell"}, "vCPU_hours": 1.5, "longest_run": "Our DFT code, BLYP DFPT Γ-point phonons, permittivity and Born charges with their ground state (16 atoms, 100 k-points, 1,296-point k-mesh for the field's response in a reduced basis): 5.7 min on 16 vCPUs (AMD EPYC)", "notes_on_the_results": {"notes": ["In BLYP, whose gaps are usually too narrow, the least direct gap is only 0.59 eV, so the index and the figures that follow from it may be too large."]}}, {"method": "PBE", "program": "our DFT code", "structure_from": "PBE", "calculation": "the dielectric response", "qualified_as": {"refractive index": "of the electrons alone, at long wavelengths", "birefringence": "of the electrons alone, at long wavelengths; in size"}, "caution": "Some of these results are doubtful; see the notes after them.", "values": {"static permittivity": 26.6, "electronic permittivity": 14.2, "refractive index": 3.76, "birefringence": 0.239}, "details": {"static permittivity": "a mean over directions, with 16.4 along a, 44.2 along b and 19.2 along c of the calculated Pnma cell", "electronic permittivity": "a mean over directions, with 13.4 along a, 15.2 along b and 13.9 along c of the calculated Pnma cell", "refractive index": "a mean over directions, with 3.66 along a, 3.9 along b and 3.73 along c of the calculated Pnma cell"}, "vCPU_hours": 1.4, "longest_run": "Our DFT code, PBE DFPT Γ-point phonons, permittivity and Born charges with their ground state (16 atoms, 80 k-points, 448-point k-mesh for the field's response in a reduced basis): 5.4 min on 16 vCPUs (AMD EPYC)", "notes_on_the_results": {"notes": ["In PBE, whose gaps are usually too narrow, the least direct gap is only 0.83 eV, so the index and the figures that follow from it may be too large."]}}, {"method": "PBEsol", "program": "our DFT code", "structure_from": "PBEsol", "calculation": "the dielectric response", "qualified_as": {"refractive index": "of the electrons alone, at long wavelengths", "birefringence": "of the electrons alone, at long wavelengths; in size"}, "caution": "Some of these results are doubtful; see the notes after them.", "values": {"static permittivity": 29.6, "electronic permittivity": 15.5, "refractive index": 3.93, "birefringence": 0.202}, "details": {"static permittivity": "a mean over directions, with 18.3 along a, 50.4 along b and 20 along c of the calculated Pnma cell", "electronic permittivity": "a mean over directions, with 14.8 along a, 16.4 along b and 15.2 along c of the calculated Pnma cell", "refractive index": "a mean over directions, with 3.85 along a, 4.05 along b and 3.9 along c of the calculated Pnma cell"}, "vCPU_hours": 1.1, "longest_run": "Our DFT code, PBEsol DFPT Γ-point phonons, permittivity and Born charges with their ground state (16 atoms, 80 k-points, 448-point k-mesh for the field's response in a reduced basis): 4.0 min on 16 vCPUs (AMD EPYC)", "notes_on_the_results": {"notes": ["In PBEsol, whose gaps are usually too narrow, the least direct gap is only 0.92 eV, so the index and the figures that follow from it may be too large."]}}, {"method": "revPBE", "program": "our DFT code", "structure_from": "revPBE", "calculation": "the dielectric response", "qualified_as": {"refractive index": "of the electrons alone, at long wavelengths", "birefringence": "of the electrons alone, at long wavelengths; in size"}, "caution": "Some of these results are doubtful; see the notes after them.", "values": {"static permittivity": 25.0, "electronic permittivity": 13.4, "refractive index": 3.66, "birefringence": 0.264}, "details": {"static permittivity": "a mean over directions, with 15.4 along a, 40.9 along b and 18.6 along c of the calculated Pnma cell", "electronic permittivity": "a mean over directions, with 12.6 along a, 14.5 along b and 13.2 along c of the calculated Pnma cell", "refractive index": "a mean over directions, with 3.54 along a, 3.81 along b and 3.63 along c of the calculated Pnma cell"}, "vCPU_hours": 1.6, "longest_run": "Our DFT code, revPBE DFPT Γ-point phonons, permittivity and Born charges with their ground state (16 atoms, 80 k-points, 448-point k-mesh for the field's response in a reduced basis): 6.2 min on 16 vCPUs (AMD EPYC)", "notes_on_the_results": {"notes": ["In revPBE, whose gaps are usually too narrow, the least direct gap is only 0.80 eV, so the index and the figures that follow from it may be too large."]}}, {"method": "RPBE", "program": "our DFT code", "structure_from": "RPBE", "calculation": "the dielectric response", "qualified_as": {"refractive index": "of the electrons alone, at long wavelengths", "birefringence": "of the electrons alone, at long wavelengths; in size"}, "caution": "Some of these results are doubtful; see the notes after them.", "values": {"static permittivity": 24.0, "electronic permittivity": 13.1, "refractive index": 3.62, "birefringence": 0.28}, "details": {"static permittivity": "a mean over directions, with 14.9 along a, 38.8 along b and 18.4 along c of the calculated Pnma cell", "electronic permittivity": "a mean over directions, with 12.2 along a, 14.3 along b and 12.9 along c of the calculated Pnma cell", "refractive index": "a mean over directions, with 3.5 along a, 3.78 along b and 3.59 along c of the calculated Pnma cell"}, "vCPU_hours": 1.7, "longest_run": "Our DFT code, RPBE DFPT Γ-point phonons, permittivity and Born charges with their ground state (16 atoms, 112 k-points, 1,296-point k-mesh for the field's response in a reduced basis): 6.4 min on 16 vCPUs (AMD EPYC)", "notes_on_the_results": {"notes": ["In RPBE, whose gaps are usually too narrow, the least direct gap is only 0.79 eV, so the index and the figures that follow from it may be too large."]}}], "GGAs with dispersion forces": [{"method": "PBE+D3", "program": "our DFT code", "structure_from": "PBE+D3", "calculation": "the dielectric response", "qualified_as": {"refractive index": "of the electrons alone, at long wavelengths", "birefringence": "of the electrons alone, at long wavelengths; in size"}, "caution": "Some of these results are doubtful; see the notes after them.", "values": {"static permittivity": 28.9, "electronic permittivity": 14.9, "refractive index": 3.86, "birefringence": 0.196}, "details": {"static permittivity": "a mean over directions, with 17.8 along a, 49.5 along b and 19.5 along c of the calculated Pnma cell", "electronic permittivity": "a mean over directions, with 14.2 along a, 15.8 along b and 14.7 along c of the calculated Pnma cell", "refractive index": "a mean over directions, with 3.77 along a, 3.97 along b and 3.83 along c of the calculated Pnma cell"}, "vCPU_hours": 1.1, "longest_run": "Our DFT code, PBE+D3 DFPT Γ-point phonons, permittivity and Born charges with their ground state (16 atoms, 80 k-points, 448-point k-mesh for the field's response in a reduced basis): 4.2 min on 16 vCPUs (AMD EPYC)", "notes_on_the_results": {"notes": ["In PBE+D3, whose gaps are usually too narrow, the least direct gap is only 0.98 eV, so the index and the figures that follow from it may be too large."]}}, {"method": "revPBE+D3", "program": "our DFT code", "structure_from": "revPBE+D3", "calculation": "the dielectric response", "qualified_as": {"refractive index": "of the electrons alone, at long wavelengths", "birefringence": "of the electrons alone, at long wavelengths; in size"}, "caution": "Some of these results are doubtful; see the notes after them.", "values": {"static permittivity": 29.7, "electronic permittivity": 15.0, "refractive index": 3.87, "birefringence": 0.174}, "details": {"static permittivity": "a mean over directions, with 18.4 along a, 51.3 along b and 19.3 along c of the calculated Pnma cell", "electronic permittivity": "a mean over directions, with 14.4 along a, 15.8 along b and 14.8 along c of the calculated Pnma cell", "refractive index": "a mean over directions, with 3.8 along a, 3.97 along b and 3.85 along c of the calculated Pnma cell"}, "vCPU_hours": 1.4, "longest_run": "Our DFT code, revPBE+D3 DFPT Γ-point phonons, permittivity and Born charges with their ground state (16 atoms, 80 k-points, 1,296-point k-mesh for the field's response in a reduced basis): 5.3 min on 16 vCPUs (AMD EPYC)", "notes_on_the_results": {"notes": ["In revPBE+D3, whose gaps are usually too narrow, the least direct gap is only 1.11 eV, so the index and the figures that follow from it may be too large."]}}], "meta-GGAs": [{"method": "r²SCAN", "program": "our DFT code", "structure_from": "r²SCAN+rVV10", "calculation": "the dielectric response", "qualified_as": {"refractive index": "of the electrons alone, at long wavelengths", "birefringence": "of the electrons alone, at long wavelengths; in size"}, "caution": "Some of these results are doubtful; see the notes after them.", "values": {"electronic permittivity": 12.3, "refractive index": 3.51, "birefringence": 0.18}, "details": {"electronic permittivity": "a mean over directions, with 11.8 along a, 13 along b and 12.2 along c of the calculated Pnma cell", "refractive index": "a mean over directions, with 3.43 along a, 3.61 along b and 3.49 along c of the calculated Pnma cell"}, "vCPU_hours": 2.7, "longest_run": "Our DFT code, r²SCAN+rVV10 finite-difference Γ-point phonons with their ground state (16 atoms, 80 k-points): 6.0 min on 16 vCPUs (AMD EPYC)", "time_is_shared_with": ["r²SCAN+rVV10"], "notes_on_the_results": {"notes": ["In r²SCAN, whose gaps are usually too narrow, the least direct gap is only 1.04 eV, so the index and the figures that follow from it may be too large."]}}, {"method": "r²SCAN", "program": "our DFT code", "structure_from": "r²SCAN", "calculation": "the dielectric response", "qualified_as": {"refractive index": "of the electrons alone, at long wavelengths", "birefringence": "of the electrons alone, at long wavelengths; in size"}, "caution": "Some of these results are doubtful; see the notes after them.", "values": {"static permittivity": 21.3, "electronic permittivity": 12.0, "refractive index": 3.46, "birefringence": 0.172}, "details": {"static permittivity": "a mean over directions, with 14.1 along a, 33.1 along b and 16.6 along c of the calculated Pnma cell", "electronic permittivity": "a mean over directions, with 11.4 along a, 12.6 along b and 11.9 along c of the calculated Pnma cell", "refractive index": "a mean over directions, with 3.38 along a, 3.56 along b and 3.45 along c of the calculated Pnma cell"}, "vCPU_hours": 3.6, "longest_run": "Our DFT code, r²SCAN DFPT Γ-point phonons, permittivity and Born charges with their ground state (16 atoms, 80 k-points, 448-point k-mesh for the field's response in a reduced basis): 14 min on 16 vCPUs (AMD EPYC)", "notes_on_the_results": {"notes": ["In r²SCAN, whose gaps are usually too narrow, the least direct gap is only 0.99 eV, so the index and the figures that follow from it may be too large."]}}, {"method": "r²SCAN", "program": "our DFT code", "structure_from": "r²SCAN+D4", "calculation": "the dielectric response", "qualified_as": {"refractive index": "of the electrons alone, at long wavelengths", "birefringence": "of the electrons alone, at long wavelengths; in size"}, "caution": "Some of these results are doubtful; see the notes after them.", "values": {"electronic permittivity": 12.2, "refractive index": 3.5, "birefringence": 0.179}, "details": {"electronic permittivity": "a mean over directions, with 11.7 along a, 12.9 along b and 12.1 along c of the calculated Pnma cell", "refractive index": "a mean over directions, with 3.42 along a, 3.59 along b and 3.48 along c of the calculated Pnma cell"}, "vCPU_hours": 2.4, "longest_run": "Our DFT code, r²SCAN+D4 finite-difference Γ-point phonons with their ground state (16 atoms, 80 k-points): 4.9 min on 16 vCPUs (Intel Xeon)", "time_is_shared_with": ["r²SCAN+D4"], "notes_on_the_results": {"notes": ["In r²SCAN, whose gaps are usually too narrow, the least direct gap is only 1.05 eV, so the index and the figures that follow from it may be too large."]}}, {"method": "r²SCAN+D3", "program": "our DFT code", "structure_from": "r²SCAN+D3", "calculation": "the dielectric response", "qualified_as": {"refractive index": "of the electrons alone, at long wavelengths", "birefringence": "of the electrons alone, at long wavelengths; in size"}, "caution": "Some of these results are doubtful; see the notes after them.", "values": {"static permittivity": 23.1, "electronic permittivity": 12.3, "refractive index": 3.51, "birefringence": 0.181}, "details": {"static permittivity": "a mean over directions, with 14.6 along a, 37.8 along b and 16.9 along c of the calculated Pnma cell", "electronic permittivity": "a mean over directions, with 11.8 along a, 13 along b and 12.2 along c of the calculated Pnma cell", "refractive index": "a mean over directions, with 3.43 along a, 3.61 along b and 3.49 along c of the calculated Pnma cell"}, "vCPU_hours": 5.0, "longest_run": "Our DFT code, r²SCAN+D3 DFPT Γ-point phonons, permittivity and Born charges with their ground state (16 atoms, 80 k-points, 448-point k-mesh for the field's response in a reduced basis): 19 min on 16 vCPUs (Intel Xeon)", "notes_on_the_results": {"notes": ["In r²SCAN+D3, whose gaps are usually too narrow, the least direct gap is only 1.08 eV, so the index and the figures that follow from it may be too large."]}}, {"method": "r²SCAN+D4", "program": "our DFT code", "structure_from": "r²SCAN+D4", "calculation": "the dielectric response", "caution": "Some of these results are doubtful; see the notes after them.", "values": {"static permittivity": 22.6}, "details": {"static permittivity": "a mean over directions, with 14.4 along a, 36.5 along b and 16.9 along c of the calculated Pnma cell"}, "vCPU_hours": 2.4, "longest_run": "Our DFT code, r²SCAN+D4 finite-difference Γ-point phonons with their ground state (16 atoms, 80 k-points): 4.9 min on 16 vCPUs (Intel Xeon)", "time_is_shared_with": ["r²SCAN"], "notes_on_the_results": {"notes": ["In r²SCAN, whose gaps are usually too narrow, the least direct gap is only 1.05 eV, so the index and the figures that follow from it may be too large."]}}, {"method": "r²SCAN+rVV10", "program": "VASP 6.6.1", "structure_from": "r²SCAN+rVV10", "calculation": "the dielectric response", "qualified_as": {"static permittivity": "with our DFT code's ε∞"}, "notes": ["The repeat took the electronic permittivity from our DFT code, so it doesn't test that."], "values": {"static permittivity": 23.0}, "details": {"static permittivity": "a mean over directions, with 14.6 along a, 37.3 along b and 17 along c of the calculated Pnma cell"}}, {"method": "r²SCAN+rVV10", "program": "our DFT code", "structure_from": "r²SCAN+rVV10", "calculation": "the dielectric response", "caution": "Some of these results are doubtful; see the notes after them.", "values": {"static permittivity": 23.0}, "details": {"static permittivity": "a mean over directions, with 14.6 along a, 37.5 along b and 17 along c of the calculated Pnma cell"}, "vCPU_hours": 2.7, "longest_run": "Our DFT code, r²SCAN+rVV10 finite-difference Γ-point phonons with their ground state (16 atoms, 80 k-points): 6.0 min on 16 vCPUs (AMD EPYC)", "time_is_shared_with": ["r²SCAN"], "notes_on_the_results": {"notes": ["In r²SCAN, whose gaps are usually too narrow, the least direct gap is only 1.04 eV, so the index and the figures that follow from it may be too large."]}}], "hybrid functionals": [{"method": "r²SCAN+rVV10 with independent particles and HSE06's gap", "program": "our DFT code", "structure_from": "r²SCAN+rVV10", "calculation": "an absorption spectrum", "qualified_as": {"electronic permittivity": "a mean over directions", "refractive index": "at long wavelengths; a mean over directions", "birefringence": "at long wavelengths; in size"}, "values": {"electronic permittivity": 11.2, "refractive index": 3.35, "birefringence": 0.137}, "vCPU_hours": 1.2, "longest_run": "Our DFT code, r²SCAN+rVV10 single point with independent-particle optics (16 atoms, 48 k-points, 63 empty bands): 6.0 min on 4 vCPUs (AMD EPYC)"}, {"method": "r²SCANh", "program": "our DFT code", "structure_from": "r²SCANh", "calculation": "the dielectric response", "qualified_as": {"refractive index": "of the electrons alone, at long wavelengths", "birefringence": "of the electrons alone, at long wavelengths; in size"}, "notes": ["The force constants come from a coarser k-mesh than usual, and are corrected by the change that r²SCAN shows between the two."], "caution": "Some of these results are doubtful; see the notes after them.", "values": {"static permittivity": 18.5, "electronic permittivity": 10.2, "refractive index": 3.2, "birefringence": 0.187}, "details": {"static permittivity": "a mean over directions, with 12.2 along a, 28.9 along b and 14.5 along c of the calculated Pnma cell", "electronic permittivity": "a mean over directions, with 9.75 along a, 11 along b and 10 along c of the calculated Pnma cell", "refractive index": "a mean over directions, with 3.12 along a, 3.31 along b and 3.16 along c of the calculated Pnma cell"}, "vCPU_hours": 233, "longest_run": "Our DFT code, r²SCANh DFPT permittivity and Born charges with their ground state (16 atoms, 108 k-points): 6.8 h on 32 vCPUs (AMD EPYC)", "notes_on_the_results": {"notes": ["The field's k-mesh was a little too coarse. So the response is corrected by two thirds of the change that r²SCAN shows from that mesh to a converged one, since HSE06's electronic permittivity changed by about that share in our tests."]}}]}, "without_a_value": [{"methods": ["the dielectric response, on HSE06 in our DFT code"], "why": "It ran, and gave no value of this that we count. Its report says: This tool's values are printed only as calculated, and are too unsure to count as results. The response to a field didn't converge with the k-points of our usual mesh, and a run on a finer one gave no result. "}, {"methods": ["the dielectric response, on HSE06+D3 in our DFT code"], "why": "It ran, and gave no value of this that we count. Its report says: This tool's values are printed only as calculated, and are too unsure to count as results. The response to a field didn't converge with the k-points of our usual mesh, and a run on a finer one gave no result. "}, {"methods": ["the dielectric response, on HSEsol in our DFT code"], "why": "It ran, and gave no value of this that we count. Its report says: This tool's values are printed only as calculated, and are too unsure to count as results. The response to a field didn't converge with the k-points of our usual mesh, and a run on a finer one gave no result. "}, {"methods": ["the dielectric response, on PBE0 in our DFT code"], "why": "It ran, and gave no value of this that we count. Its report says: This tool's values are printed only as calculated, and are too unsure to count as results. The response to a field didn't converge with the k-points of our usual mesh, and a run on a finer one gave no result. "}, {"methods": ["the dielectric response, on B3LYP in our DFT code"], "why": "It ran, and gave no value of this that we count. Its report says: This tool's values are printed only as calculated, and are too unsure to count as results. The response to a field didn't converge with the k-points of our usual mesh, and no finer one was run."}, {"methods": ["the dielectric response, on r²SCAN0 in our DFT code"], "why": "It ran, and gave no value of this that we count. Its report says: This tool's values are printed only as calculated, and are too unsure to count as results. The response to a field didn't converge with the k-points of our usual mesh, and a run on a finer one gave no result. "}], "notes_on_the_results": {"notes_on_several_methods": [{"methods": ["PBE", "PBEsol", "revPBE", "PBE+D3", "r²SCAN in our DFT code, on the structure from r²SCAN", "r²SCAN+D3"], "note": "The k-mesh may be coarse for the vibrations. It wasn't refined further, since a small error in their forces would change the static permittivity by under 4%."}]}}